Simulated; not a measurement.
{"material": "GaN with Li on 8.33% of the cation sites and Nb on 8.33% of the cation sites, stress-free", "wanted": "its permittivity, stiffness and piezoelectric constants", "series": ["GaN with n Li on cation sites and n Nb on cation sites, in a cell of 48 formula units, stress-free: the number n changes", "GaN with 4 Li on cation sites and 4 X on cation sites, in a cell of 48 formula units, stress-free: the element X changes"], "method": "Plane-wave PAW DFT in our DFT code, at 0 K, in a neutral periodic cell of 48 formula units, Ga40Li4Nb4N48, with a smooth cutoff centred at 570 eV (510 in HSE06). Structures were searched with the learned potential PET-MAD, and relaxed on the forces of r²SCAN+rVV10. The cations are in one fixed quasi-random arrangement. The cell's a and c are relaxed, and it keeps its hexagonal shape. Values in r²SCAN, PBEsol, LDA and HSE06 are each relaxed again in that functional, on its own lattice. Gaps are between the last filled and the first empty level on four k-points that include Γ, after a search for lower electronic states. Optical permittivities and Born charges are by perturbation theory, on k-points that our DFT code refines. The ions' harmonic response, the stiffness and the Berry phases are by finite differences on a shifted 2×2×2 k-mesh, and in HSE06 on those four points.", "definitions": "Permittivities are relative and at fixed strain, stiffnesses are at fixed field, and piezoelectric constants are the proper ones. All are those of one domain, with no part from moving walls, hopping defects or a change of phase. Axis 3 is c, from a cation to the anion that it bonds along c, and the tensors are averaged about it. d33f = e33/C33 and e31f = e31 − e33·C13/C33 are a clamped film's, kt² = e33²/(e33² + ε₀·ε33·C33), and the sound speed is the longitudinal one at open circuit. The effective polar frequency is that at which one vibration with all the Born charges' strength would give the ions' part of the permittivity. The shifts are means along axis 3, for a field or a strain along it, and linearity is tested only there. Coordinations are Hoppe's effective ones.", "known_errors": ["Mean errors of r²SCAN+rVV10 against measurements at room temperature, with marks that were set beforehand: undoped wurtzites' stiffness, 5% on 15 values (mark 10%); undoped wurtzites' piezoelectric constants, 17% on 6 values (mark 20%); undoped wurtzites' static permittivity, 8% on 5 values (mark 15%); d33 in wurtzite alloys other than AlScN, 57% on 4 values (mark 30%), which misses; their gain in d33, 37% on 6 changes with doping (mark 50%); wurtzites' optical permittivity, 12% on 11 values (mark 10%) and 37% on 5 changes with doping (mark 50%), which misses.", "For GaN alone, the sizes were off by these amounts: static permittivity +0 to +1% (2 values); stiffness −2 to +5% (5 values); optical permittivity +1% (1 value).", "Most alloys' measured values are films' or resonators', and laboratories differ by up to about half, so that error may not all be the method's. Strained films, GaN's piezoelectric constants and hosts other than AlN, GaN and ZnO weren't checked against measurements.", "Against denser k-meshes, in three alloys, the semilocal permittivities, stiffnesses and e33 moved by 0.2% at most, and the shears' e by under 2%.", "In 8 polar cells VASP, along our DFT code's patterns of shifts, differed on average by 12.6% in the ions' part of ε33, 1.2% in e33 and 0.3% in C33.", "In 12 nitride alloys, the standard deviation between two or three quasi-random arrangements was 0 to 8% in e33, 1 to 12% in d33f and 0 to 5% in ε33."], "phases": {"wurtzite": {"static_permittivity_33": {"r²SCAN+rVV10": 16.08, "r²SCAN": 16.29, "PBEsol": 17.12, "LDA": 16.44, "HSE06": 15.75}, "static_permittivity_11": {"r²SCAN+rVV10": 11.14, "r²SCAN": 11.22, "PBEsol": 11.92, "LDA": 11.55, "HSE06": 10.81}, "optical_permittivity_33": {"r²SCAN+rVV10": 6.31, "r²SCAN": 6.27, "PBEsol": 7.02, "LDA": 6.9, "HSE06": 5.71}, "optical_permittivity_11": {"r²SCAN+rVV10": 5.95, "r²SCAN": 5.93, "PBEsol": 6.56, "LDA": 6.45, "HSE06": 5.46}, "e33_C_per_m2": {"r²SCAN+rVV10": 0.86, "r²SCAN": 0.74, "PBEsol": 0.82, "LDA": 0.92, "HSE06": 0.72}, "e31_C_per_m2": {"r²SCAN+rVV10": -0.46, "r²SCAN": -0.41, "PBEsol": -0.46, "LDA": -0.51, "HSE06": -0.4}, "e15_C_per_m2": {"r²SCAN+rVV10": -0.23, "r²SCAN": -0.2, "PBEsol": -0.22, "LDA": -0.25, "HSE06": -0.2}, "d33_pm_per_V": {"r²SCAN+rVV10": 4.2, "r²SCAN": 3.6, "PBEsol": 4.3, "LDA": 4.6, "HSE06": 3.6}, "d31_pm_per_V": {"r²SCAN+rVV10": -2.0, "r²SCAN": -1.7, "PBEsol": -2.1, "LDA": -2.2, "HSE06": -1.7}, "d15_pm_per_V": {"r²SCAN+rVV10": -2.8, "r²SCAN": -2.4, "PBEsol": -2.9, "LDA": -3.1, "HSE06": -2.4}, "d33f_pm_per_V": {"r²SCAN+rVV10": 2.97, "r²SCAN": 2.56, "PBEsol": 3.01, "LDA": 3.16, "HSE06": 2.52}, "e31f_C_per_m2": {"r²SCAN+rVV10": -0.73, "r²SCAN": -0.64, "PBEsol": -0.73, "LDA": -0.82, "HSE06": -0.63}, "thickness_coupling_kt2_percent": {"r²SCAN+rVV10": 1.8, "r²SCAN": 1.3, "PBEsol": 1.6, "LDA": 2.0, "HSE06": 1.3}, "C33_GPa": {"r²SCAN+rVV10": 291, "r²SCAN": 287, "PBEsol": 272, "LDA": 290, "HSE06": 286}, "C11_GPa": {"r²SCAN+rVV10": 306, "r²SCAN": 303, "PBEsol": 287, "LDA": 305, "HSE06": 308}, "C12_GPa": {"r²SCAN+rVV10": 129, "r²SCAN": 124, "PBEsol": 121, "LDA": 131, "HSE06": 125}, "C13_GPa": {"r²SCAN+rVV10": 93, "r²SCAN": 89, "PBEsol": 88, "LDA": 96, "HSE06": 90}, "C44_GPa": {"r²SCAN+rVV10": 81, "r²SCAN": 82, "PBEsol": 76, "LDA": 79, "HSE06": 84}, "sound_speed_along_c_km_per_s": {"r²SCAN+rVV10": 7.16, "r²SCAN": 7.13, "PBEsol": 6.94, "LDA": 7.08, "HSE06": 7.11}, "gap_eV": {"r²SCAN+rVV10": 1.04, "r²SCAN": 1.07, "PBEsol": 0.83, "LDA": 0.77, "HSE06": 1.93}, "lattice_constants_A": {"r²SCAN+rVV10": [3.218, 5.165], "r²SCAN": [3.225, 5.18], "PBEsol": [3.222, 5.176], "LDA": [3.192, 5.128], "HSE06": [3.225, 5.175]}, "what_explains_them_in_r²SCAN+rVV10": {"c_over_a": 1.605, "mean_u": 0.3841, "least_and_most_buckling_of_a_column_A": [0.22, 0.68], "volume_per_cation_site_A3": 23.16, "density_g_per_cm3": 5.766, "by_element": {"Ga": {"coordination": 3.8, "bond_A": 1.939, "bader_charge_e": 1.66, "born_charge_11_33_e": [2.7, 2.84], "shift_against_N_pm_per_MV_per_cm": 0.38, "shift_against_N_pm_per_percent_of_strain": 0.82}, "Li": {"coordination": 3.7, "bond_A": 2.034, "bader_charge_e": 0.88, "born_charge_11_33_e": [0.95, 1.16], "shift_against_N_pm_per_MV_per_cm": 0.72, "shift_against_N_pm_per_percent_of_strain": -0.35}, "Nb": {"coordination": 4.0, "bond_A": 1.959, "bader_charge_e": 2.37, "born_charge_11_33_e": [4.22, 4.86], "shift_against_N_pm_per_MV_per_cm": 0.52, "shift_against_N_pm_per_percent_of_strain": 1.29}, "N": {"coordination": 3.9, "bond_A": 1.951, "bader_charge_e": -1.65, "born_charge_11_33_e": [-2.68, -2.87]}}, "largest_shear_stress_that_the_held_shape_leaves_GPa": 0.2, "effective_polar_frequency_11_33_per_cm": [518, 404], "ions'_part_of_the_permittivity_33": {"linear": 9.77, "between fields of ±1 MV/cm": 9.78}, "with_the_ions_clamped": {"e33_C_per_m2": -0.82, "C33_GPa": 417}, "ions'_part_of_e33_C_per_m2": {"linear": 1.68, "between strains of ±0.5%": 1.68}}}}, "changes": {"from": "GaN, stress-free", "the wurtzite phase's static permittivity along c": {"r²SCAN+rVV10": 5.54, "r²SCAN": 5.66, "PBEsol": 5.93, "LDA": 5.74, "HSE06": 5.47, "methods_agree_on_the_sign": "yes"}, "the wurtzite phase's e33, in C/m²": {"r²SCAN+rVV10": 0.07, "r²SCAN": 0.01, "PBEsol": 0.07, "LDA": 0.11, "HSE06": -0.05, "methods_agree_on_the_sign": "no"}, "the wurtzite phase's d33 with its plane clamped, in pm/V": {"r²SCAN+rVV10": 1.01, "r²SCAN": 0.74, "PBEsol": 1.05, "LDA": 1.18, "HSE06": 0.6, "methods_agree_on_the_sign": "yes"}, "the wurtzite phase's thickness coupling kt², in %": {"r²SCAN+rVV10": 0.2, "r²SCAN": -0.1, "PBEsol": 0.1, "LDA": 0.3, "HSE06": -0.3, "methods_agree_on_the_sign": "no"}, "the wurtzite phase's C33, in GPa": {"r²SCAN+rVV10": -113, "r²SCAN": -112, "PBEsol": -110, "LDA": -119, "HSE06": -115, "methods_agree_on_the_sign": "yes"}}, "r²SCAN+rVV10_structure_of_the_wurtzite_phase": {"cell_A": [[9.654, 0.0, 0.0], [0.0, 11.147, 0.0], [0.0, 0.0, 10.331]], "fractional_positions": {"Ga": "0.9973 0.9985 0.9987; 0.1684 0.2461 0.9976; 0.0051 0.1612 0.2536; 0.1637 0.4056 0.2534; 0.0029 0.9976 0.5051; 0.1690 0.2400 0.5062; 0.0004 0.1653 0.7515; 0.1664 0.4128 0.7488; 0.0031 0.5011 0.9928; 0.1628 0.7558 0.9904; 0.9998 0.6700 0.2603; 0.1665 0.9258 0.2585; 0.9983 0.5023 0.5100; 0.1637 0.7601 0.5097; 0.0028 0.6698 0.7493; 0.1710 0.9188 0.7489; 0.3370 0.9992 0.9969; 0.5024 0.2481 0.9952; 0.3337 0.1649 0.2535; 0.4978 0.4032 0.2524; 0.4984 0.2389 0.5100; 0.3382 0.1618 0.7493; 0.3349 0.4953 0.9906; 0.5015 0.7566 0.9817; 0.5023 0.9323 0.2574; 0.4946 0.7645 0.5106; 0.4973 0.9200 0.7506; 0.8304 0.2445 0.9915; 0.6620 0.1590 0.2518; 0.6650 0.9984 0.5048; 0.8329 0.2406 0.5068; 0.6621 0.1663 0.7543; 0.8322 0.4155 0.7518; 0.6615 0.4977 0.9802; 0.8350 0.7554 0.9918; 0.8317 0.9275 0.2542; 0.6674 0.4977 0.5136; 0.8385 0.7566 0.5083; 0.6665 0.6688 0.7463; 0.8330 0.9201 0.7555", "Li": "0.3330 0.0023 0.5031; 0.5021 0.4124 0.7493; 0.3341 0.6703 0.7423; 0.6668 0.0005 0.9979", "Nb": "0.3284 0.6678 0.2206; 0.3318 0.5002 0.4952; 0.8356 0.4130 0.2469; 0.6698 0.6698 0.2503", "N": "0.9997 0.0008 0.1894; 0.1644 0.2476 0.1878; 0.9997 0.1660 0.4405; 0.1580 0.4155 0.4409; 0.9997 0.0021 0.6918; 0.1662 0.2486 0.6926; 0.0003 0.1671 0.9413; 0.1672 0.4159 0.9401; 0.0025 0.5009 0.1914; 0.1575 0.7538 0.1939; 0.9987 0.6644 0.4442; 0.1587 0.9144 0.4386; 0.0002 0.4991 0.6948; 0.1615 0.7534 0.6925; 0.0008 0.6653 0.9422; 0.1659 0.9190 0.9427; 0.3322 0.0000 0.1893; 0.5015 0.2458 0.1887; 0.3330 0.1801 0.4347; 0.5078 0.4173 0.4404; 0.3323 0.9997 0.6963; 0.5000 0.2436 0.6905; 0.3334 0.1673 0.9421; 0.4972 0.4166 0.9514; 0.3300 0.4925 0.2055; 0.5050 0.7554 0.1959; 0.3335 0.6712 0.4252; 0.5074 0.9158 0.4384; 0.3210 0.4976 0.6703; 0.5070 0.7526 0.6907; 0.3325 0.6655 0.9947; 0.4947 0.9151 0.9380; 0.6686 0.0002 0.1940; 0.8352 0.2493 0.1919; 0.6684 0.1672 0.4399; 0.8349 0.4147 0.4350; 0.6696 0.0008 0.6914; 0.8349 0.2510 0.6917; 0.6668 0.1742 0.9387; 0.8356 0.4176 0.9464; 0.6647 0.4986 0.1926; 0.8360 0.7509 0.1920; 0.6716 0.6644 0.4355; 0.8348 0.9172 0.4421; 0.6768 0.5044 0.6929; 0.8350 0.7514 0.6929; 0.6681 0.6665 0.9440; 0.8409 0.9139 0.9396"}}, "run_times": ["one phase's search with PET-MAD, and its r²SCAN+rVV10 relaxations in our DFT code, 2 runs (96 atoms): 114 to 164 s each on 8 vCPUs (AMD EPYC, Intel Xeon).", "r²SCAN+rVV10 relaxations and responses to fields and strains, for 1 phase, in our DFT code (96 atoms): 5,036 s on 16 vCPUs (Intel Xeon).", "the phases relaxed again in r²SCAN, in our DFT code, with steps from PET-MAD (96 atoms): 77 s on 8 vCPUs (AMD EPYC).", "r²SCAN relaxations and responses to fields and strains, for 1 phase, in our DFT code (96 atoms): 1,617 s on 16 vCPUs (AMD EPYC).", "the phases relaxed again in PBEsol, in our DFT code, with steps from PET-MAD (96 atoms): 55 s on 8 vCPUs (Intel Xeon).", "PBEsol relaxations and responses to fields and strains, for 1 phase, in our DFT code (96 atoms): 1,795 s on 16 vCPUs (Intel Xeon).", "the phases relaxed again in LDA, in our DFT code, with steps from PET-MAD (96 atoms): 52 s on 8 vCPUs (Intel Xeon).", "LDA relaxations and responses to fields and strains, for 1 phase, in our DFT code (96 atoms): 1,802 s on 16 vCPUs (AMD EPYC).", "HSE06 relaxations and responses to fields and strains, for 1 phase, in our DFT code (96 atoms): 12,901 s on 16 vCPUs (Intel Xeon)."]}